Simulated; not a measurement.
{"formula": "MnGa2I2Cl6", "space_group": "C2/m", "property": "magnetic ground state among collinear orders", "method": {"name": "r²SCAN+U+rVV10 (U = 1.7 eV on Mn)", "program": "dft", "known_error": "On oxides and halides with a U in our tests, it told rightly whether a magnet has a net moment or is an antiferromagnet in 158 of 184, missed measured ordered moments by 0.3 μB on average, and gave an order to 10 of 11 that really have none. Its competing phases and elements may have used any of our builds. Put on one zero, their energies agreed within 0.13 meV per atom in nine of ten, but about one magnetic run in fifty ended in another state."}, "notes": ["The moments are spins alone, and a site's is that within a sphere whose radius is about 0.4 of its atom's shortest bond.", "The values with spin–orbit coupling rest on a further run, with no atom moved and the spins started along c. All the others leave it out.", "In our tests on five chlorides and bromides, the gap in r²SCAN with a U was up to 1.5 eV too narrow.", "With spin–orbit coupling a gap in r²SCAN+U+rVV10 is usually too narrow, so it needn't be nearer the real one than the gap without."], "caution": "Some of these results are doubtful; see the notes after them.", "values": {"magnetic_order": "ferromagnetic", "kind_of_order_is_decided_in_this_method": false, "net_moment_μB_per_formula_unit": 5.0, "magnetisation_T": 0.18, "site_moments_μB": {"Mn": 4.51}, "with_spin_orbit": {"sizes_of_spin_moments_μB": {"Mn": 4.51}, "net_spin_moment_μB_per_formula_unit": 5.0}, "without_it_on_the_same_k_points": {"sizes_of_spin_moments_μB": {"Mn": 4.51}, "net_spin_moment_μB_per_formula_unit": 5.0}, "list_of_orders": [{"order": "spins opposed in all of the Mn–Mn pairs at 5.97 Å and all at 7.64 Å", "energy_meV_per_magnetic_atom": -0.3}, {"order": "spins opposed in all of the Mn–Mn pairs at 5.97 Å and half at 7.64 Å", "energy_meV_per_magnetic_atom": -0.3}, {"order": "spins opposed in all of the Mn–Mn pairs at 5.97 Å and none at 7.64 Å", "energy_meV_per_magnetic_atom": -0.2}, {"order": "spins opposed in none of the Mn–Mn pairs at 5.97 Å and all at 7.64 Å", "energy_meV_per_magnetic_atom": -0.1}, {"order": "parallel spins", "energy_meV_per_magnetic_atom": 0}]}, "structure": {"cell": {"a": 12.499, "b": 8.796, "c": 5.969, "beta": 93.29}, "sites": [["Mn", "2a", 0, 0, 0], ["Ga", "4i", 0.19, 0, 0.6276], ["I", "4i", 0.3819, 0, 0.7497], ["Cl", "4i", 0.1735, 0, 0.256], ["Cl", "8j", 0.0938, 0.191, 0.7574]], "relaxed_in": "r²SCAN+U+rVV10 (U = 1.7 eV on Mn)", "starting_structure": "a calculated one from the Open Quantum Materials Database"}, "ground_state": {"method": "r²SCAN+U+rVV10", "program": "dft", "energy_above_hull_meV_per_atom": 5}, "notes_on_the_results": {"notes": ["By their coarse meshes of k-points, the list's energies can be several meV off.", "The lowest orders that were compared lie within 1 meV per magnetic atom of each other, so in this method the crystal would order only below about 10 K, if at all, unless other pairs of spins couple more strongly.", "The magnetic order is undecided, since the lowest states are too close to rank with confidence. One of them has opposed spins and no net moment, and the values are for another.", "No state is clearly lower than this one, of those found from ten collinear starts. The list's distances and energies, per Mn, are from rougher runs with fewer k-points, on the structure relaxed from parallel spins. With the full k-points, and relaxed only where that promised a gain, the best other state lies 0.3 meV per Mn lower. That is so slight that parallel spins are shown by convention. The gap depends on the order: in r²SCAN+U+rVV10 and on the same k-points, another state, with opposed spins and no net moment, has a gap that is 0.09 eV wider. The list leaves out further states, from 0.0 up."]}}